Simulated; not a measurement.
{"formula": "Cs2LiPuCl6", "space_group": "Fm-3m", "property": "relaxed structure and formation energy", "method": {"name": "r²SCAN+rVV10", "program": "dft", "known_error": "On compounds of Pa to Cm in our tests, with or without rVV10, it missed over 50 measured formation enthalpies by 0.07 to 0.08 eV per atom and 147 volumes by 2.2% on average."}, "notes": ["A learned potential took the relaxation's first steps, and DFT finished it. No distortion of lower symmetry was looked for, except any that an order of spins or orbitals brings, so the crystal may be unstable against one.", "The values with spin–orbit coupling rest on a further run, with no atom moved and the spins started along c. All the others leave it out. With Pa to Cm we haven't tested the coupling's effect on the formation energy against measurement, and it can differ much between functionals and between programs.", "The hull is built from a list of measured and predicted phases of these elements, in the same method. Most of those were relaxed by a learned potential and then loosely by DFT, which in a few left the potential's cell as it was.", "In our tests the cohesive energies of Th to Cm missed by up to 1 eV per atom.", "The density takes Pu's mass number as 244.", "The formation energy is relative to bcc Cs, bcc Li, distorted δ-Pu (not its usual form, antiferromagnetic in r²SCAN+rVV10, unlike the real metal) and Cl₂ molecules.", "Our list of phases has no other structure of this formula, so none was compared.", "A partly filled 5f shell has several states in r²SCAN, and a calculation can end in one that is up to 0.1 eV per atom above the lowest, with another gap and another ranking of the magnetic orders.", "The moments on plutonium are the spins alone, without the orbital moment, which opposes the spin and is usually as large or larger. The real moments on plutonium, and their order, may be quite different, or they may vanish. With five 5f electrons plutonium's real moment is about 1 μB at most, and with six it is zero, so a larger spin here doesn't mean a larger real moment.", "Plutonium has no stable isotope, so this crystal is radioactive.", "With spin–orbit coupling a gap in r²SCAN+rVV10 is usually too narrow, so it needn't be nearer the real one than the gap without.", "r²SCAN+rVV10 can choose the wrong magnetic order, or give one to a crystal that really has none."], "caution": "Some of these results are doubtful; see the notes after them.", "values": {"formation_energy_eV_per_atom": -2.418, "energy_above_hull_meV_per_atom": 0, "cohesive_energy_eV_per_atom": 3.89, "band_gap_eV": 1.12, "gap_is_direct": true, "least_direct_gap_eV": 1.12, "density_g_per_cm3": 4.17, "volume_Å3_per_atom": 29.02, "magnetic_order": "ferromagnetic", "kind_of_order_is_decided_in_this_method": false, "net_moment_μB_per_formula_unit": 5.0, "formation_energy_with_spin_orbit_eV_per_atom": -2.409, "band_gap_with_spin_orbit_eV": 0.84, "dimensions_of_bonding": 3, "is_polar": false, "nearest_neighbours_Å": {"Li–Cl": 2.56, "Pu–Cl": 2.7, "Cs–Cl": 3.72}, "neighbours": {"Cs": "12 Cl at 3.72 Å [CsCl₁₂ cuboctahedron]", "Li": "6 Cl at 2.56 Å [LiCl₆ octahedron]", "Pu": "6 Cl at 2.70 Å [PuCl₆ octahedron]", "Cl": "1 Li at 2.56 Å, 1 Pu at 2.70 Å and 4 Cs at 3.72 Å"}, "lowest_mixture_of_other_formulas": [{"formula": "Cs3PuCl6", "space_group": "C2/c", "share_of_atoms": 0.667, "formation_energy_eV_per_atom": -2.456, "structure_is_by_analogy": true}, {"formula": "LiCl", "space_group": "Fm-3m", "share_of_atoms": 0.2, "formation_energy_eV_per_atom": -2.126, "structure_is_from": "the Materials Project"}, {"formula": "PuCl3", "space_group": "P6_3/m", "share_of_atoms": 0.133, "formation_energy_eV_per_atom": -2.514, "structure_is_from": "the Materials Project"}], "energy_above_that_mixture_meV_per_atom": -20}, "structure": {"cell": {"a": 10.51}, "sites": [["Cs", "8c", 0.25, 0.25, 0.25], ["Li", "4a", 0, 0, 0], ["Pu", "4b", 0.5, 0.5, 0.5], ["Cl", "24e", 0.2432, 0, 0]], "relaxed_in": "r²SCAN+rVV10", "before_relaxation": {"source": "a calculated one from the Alexandria database", "space_group": "Fm-3m", "cell": {"a": 10.722}, "sites": [["Cs", "8c", 0.25, 0.25, 0.25], ["Li", "4a", 0, 0, 0], ["Pu", "4b", 0.5, 0.5, 0.5], ["Cl", "24e", 0.2467, 0, 0]]}}, "notes_on_the_results": {"notes": ["Opposed spins lay about as low or lower in the rougher runs, and that order may not have been relaxed in the structure by which parallel spins then gained, so the kind of order isn't decided.", "Through its 6 Cl, Li shares corners with 6 Pu. Through its 6 Cl, Pu shares corners with 6 Li. That count leaves out Cs.", "The spins lie 7.4 Å or more apart and hardly couple, so they would be paramagnetic at all but the lowest temperatures.", "Its orbitals stay ordered only under a strain of 1.5%, more than they cause, so that was kept, and its energy is a little above its minimum.", "A distortion to a lower symmetry strains the crystal by up to 1.5%, which is averaged out in the structure that is given. Before that averaging, Pu has 6 Cl (2 at 2.66 and 4 at 2.72 Å).", "The band gap is direct, at X. Both edges of the gap belong to the majority spin. The valence bands are as high at W, to within 0.01 eV. r²SCAN puts the filled 5f levels of plutonium too high and the empty ones too low, so the real gap may be much wider than r²SCAN's, as it was by 1.5 to 2 eV in our tests of three dioxides."]}, "run_times": {"relaxation_and_ground_state": ["The learned potential PET-OMat, first guess at the structure, which DFT may not use (10 atoms): 11 s on 4 vCPUs (AMD EPYC).", "r²SCAN+rVV10 single point, 13 runs (spin-polarised): from 20 s (10 atoms, 3×3×3 k-mesh) to 67 s (10 atoms, 5×5×5 k-mesh) on 4 vCPUs (Intel Xeon), summing to 8.2 min.", "r²SCAN+rVV10 single point, 7 runs (spin-polarised): from 13 s (20 atoms, 32 k-points, light settings) to 51 s (20 atoms, 196 k-points) on 16 vCPUs (Intel Xeon), summing to 3.1 min.", "r²SCAN+rVV10 relaxation, 6 runs (spin-polarised): from 37 s (10 atoms, 5×5×5 k-mesh, 4 steps) to 3.6 min (20 atoms, 196 k-points, 6 steps) on 16 vCPUs (Intel Xeon), summing to 13 min.", "r²SCAN+rVV10 relaxation, 2 runs (10 atoms, 3×3×3 k-mesh, spin-polarised, 7 steps): 2.3 to 3.0 min each on 4 vCPUs (Intel Xeon).", "r²SCAN+rVV10 single point with band energies, 2 runs (10 atoms, 5×5×5 k-mesh, spin-polarised): 13 s (bands at 39 k-points) and 13 s (bands at 16 k-points) on 16 vCPUs.", "r²SCAN+rVV10 single point with band energies (10 atoms, 3×3×3 k-mesh, bands at 11 k-points, spin-polarised): 48 s on 4 vCPUs (Intel Xeon).", "r²SCAN+rVV10+SOC single point with band energies, 2 runs (10 atoms, 3×3×3 k-mesh): 2.2 min (with a search for the band edges over many further k-points) and 2.8 min (bands at 11 k-points) on 16 vCPUs (Intel Xeon).", "Together these used 6.8 vCPU-hours."]}}